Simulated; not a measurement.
{"formula": "SiO2", "space_group": "C222_1", "property": "point defect", "of": {"defect": "N on O's site", "site": ["O", "4b", 0, 0.1542, 0.25]}, "method": {"name": "r²SCAN supercell at one k-point, searched from several starting structures in PBEsol, corrected for its size, and set against HSE06's band edges", "program": "VASP 6.6.1, with our DFT code for the band edges and the permittivity, and pydefect 0.10.1 for the correction", "known_error": "Twenty-four acceptors' levels were 0.26 eV from measured ones on average, and mostly too deep; formation energies were 0.5 eV off for Schottky and Frenkel pairs, nearly all in halides, and a like calculation of neutral oxygen vacancies was 0.8 eV off."}, "notes": ["Each charge's spin was chosen at a k-point that splits degenerate levels, and in PBEsol unless another came close there, so a higher one may be the true one. Only the nearest neighbours are listed, so longer bonds may be left out. HSE06 often makes so wide a gap too narrow, by a few tenths of an eV or, in the widest, by over 2 eV, so levels may lie further from one edge or both than is given, and one just inside the true gap may be missed. The edges' error also passes into the formation energies of charged states, and of those with a shallow or localised carrier.", "The remaining notes are on the crystal's structure and ground state.", "The gap in r²SCAN is typically 20 to 30% too narrow, by our tests."], "caution": "Some of these results are doubtful; see the notes after them.", "structure": {"cell": {"a": 4.933, "b": 8.82, "c": 8.209}, "sites": [["Si", "8c", 0.0906, 0.1639, 0.4372], ["O", "4a", 0.809, 0, 0], ["O", "4b", 0, 0.1542, 0.25], ["O", "8c", 0.161, 0.2181, 0.9515]], "relaxed_in": "r²SCAN", "starting_structure": "a calculated one from the Materials Project"}, "values": {"host_band_gap_eV": 7.49, "stable_charges": [1, 0, -1], "transition_levels": [{"charges": "+1/0", "above_valence_band_eV": 1.34, "below_conduction_band_eV": 6.15}, {"charges": "0/-1", "above_valence_band_eV": 3.72, "below_conduction_band_eV": 3.77}], "formation_energy_with_fermi_level_at_valence_band_top_eV": {"+1": 1.27, "0": 2.61, "-1": 6.33}, "formation_energy_with_fermi_level_in_mid_gap_eV": 2.58, "growth_for_these_energies": {"favours_the_defect": "most", "chemical_potentials_from_elements_at_0_K_eV": {"N": -1.03, "O": -3.66}, "in_equilibrium_with": ["N₂ gas at 1000 K and 1 bar", "solid Si₂ON₂ from the Materials Project"]}, "unpaired_electrons": {"+1": 2, "0": 1, "-1": 0}, "capture_of_a_carrier": {"charge_before": 0, "captures": "electron", "zero_phonon_line_eV": 3.77, "relaxation_energy_eV": 1.33, "mean_phonon_energy_meV": 100, "huang_rhys_factor": 13.3, "classical_barrier_to_nonradiative_capture_eV": 1.12, "emission_peak_if_radiative_eV": 2.44, "emission_width_at_300_K_eV": 0.88}}, "ground_state": {"method": "r²SCAN", "program": "our DFT code", "energy_above_hull_meV_per_atom": 9, "magnetic_order": "none"}, "notes_on_the_results": {"notes": ["Charges from +1 to −1 were calculated, in a supercell of 48 atoms whose images lie 9.6 Å apart. There, at one mean-value k-point, away from Γ, VASP relaxed 13 defect structures with PBEsol, and then, with r²SCAN, the best at each charge that the defect held. A relaxation stops, often at its first step in the second functional, once it is predicted to gain under 4 meV more in the first or 8 meV in the second, and that gain is counted. One that runs out of steps may have up to 50 meV left. The size correction (after Kumagai and Oba) uses a static permittivity of 3.8 to 3.9 by axis. Of three sites it is on the one that is lowest at a charge of −1, by 0.02 and 0.03 eV in PBEsol. Its other charges were started only there, and on another site its levels may differ. Of the four sites that O has, only three were calculated.", "Aligned by the mean electrostatic potential, HSE06's valence-band top lies 0.88 eV below r²SCAN's, and its conduction-band bottom 0.27 eV above r²SCAN's, whose gap is 6.34 eV with the supercell's settings. Unless it is said below, a deep level stays put while those edges move, so its depth changes by that edge's shift.", "At a charge of −1, it has 2 Si at 1.60 Å, where O had 2 Si at 1.60 Å, and lies 0.3 Å off the site. At a charge of 0, with one unpaired electron and 81% of the atoms' spin on one N, it has 2 Si at 1.69 Å, where O had 2 Si at 1.60 Å, and lies 0.4 Å off the site. At a charge of +1, with two unpaired electrons and 76% of the atoms' spin on one N, it has 2 Si at 1.78 Å, where O had 2 Si at 1.60 Å.", "At a charge of 0 the defect can capture an electron from the conduction-band bottom, which frees 3.77 eV. The atoms then move, by 1.3 amu^½ Å in mass-weighted distance, and give 1.33 eV to phonons, so the emission peaks at 2.44 eV. Of that relaxation, 0.47 eV is the correction for the cell's size, mostly for the ions' polarisation beyond it. The motion and its forces are only those within the cell. By the forces that set off that motion, the phonons' mean energy is 100 meV, and so the Huang–Rhys factor is 13. That makes the band 0.86 eV wide at half its height in the cold, and 0.88 eV at 300 K. The two states' parabolas cross 1.1 eV up, which is the classical barrier to capture without light. Any error in HSE06's gap passes into these energies. Stiff modes rule the phonons' mean energy, so the Huang–Rhys factor is a lower bound. In our tests in GaN, this method's emission peaks were 0.15 to 0.9 eV too low.", "At a charge of +1 at least one starting structure didn't settle, or rearranged the whole cell, and is left out.", "N₂ and O₂ are taken as no richer than at 1000 K and 1 bar, and all else is at 0 K. With the Fermi level less than 1.16 eV below the conduction-band bottom its energy is below zero, so it would form until it had pushed the Fermi level back.", "The remaining notes are on the crystal's structure and ground state.", "The crystal's relaxation began in space group P2_1 with 12 atoms in the primitive cell, and ended within 0.03 Å of the higher symmetry of space group C222_1.", "The crystal lies 9 meV per atom above another structure of this formula, a measured one (COD 9005017) in space group P3_221."]}, "run_times": {"this_property": ["Our DFT code, r²SCAN single point, 2 runs (12 atoms): 14 s (48 k-points) and 34 s (256 k-points) on 4 vCPUs (AMD EPYC).", "Our DFT code, HSE06 single point with band energies (12 atoms, 32 k-points, bands at 1 k-point): 30 s on 16 vCPUs (AMD EPYC).", "Our DFT code, r²SCAN single point with band energies (12 atoms, 108 k-points, bands at 4 k-points): 21 s on 4 vCPUs (AMD EPYC).", "Our DFT code, r²SCAN DFPT Γ-point phonons, permittivity and Born charges with their ground state (12 atoms, 48 k-points, further k-points of its own for the field's response): 19 s on 16 vCPUs (AMD EPYC).", "pydefect, finite-size charge corrections, 13 runs: 2 to 3 s each on 4 vCPUs (AMD EPYC), summing to 29 s.", "Its runs, timed or not, include those on the perfect crystal, and any on an element, but not those behind its hull of competing phases."]}}